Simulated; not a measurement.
{"material": "amorphous Ho₀.₉Ge₀.₁O₁.₅₅ on monolayer WSe₂", "family": "amorphous insulators on monolayer channels", "design": {"channel": "WSe2", "host": "Ho", "guest": "Ge", "share": 0.1, "nitrogen": 0}, "what": "one cell of amorphous Ho₀.₉Ge₀.₁O₁.₅₅", "formula": "Ho36Ge4O62", "method": "Quenched from the melt with the learned potential PET-MAD, which also gave the vibrations, and relaxed with its cell in r²SCAN (our DFT code). The gap with vibrations is from one snapshot, so its difference from the gap at rest is noisy. A gap is at Γ. It passes over one filled level for every 20 anions, and up to as many empty ones that are spread over fewer than ten atoms. The optical permittivity is from r²SCAN in VASP.", "check_against_measurements": {"summary": "This method failed its check, against 20 barriers for holes by photoemission on MoS₂ and WS₂ of one or more layers. A change of insulator was 1.31 eV off (root mean square), where 0.5 was allowed and predicting no change gives 1.28. The values were 1.0 eV off, and the worst, one each of TiO₂ and ZnO, 2.5 eV. Three changes of channel on silica were 0.95 eV off, against 0.57. Six conduction edges by internal photoemission were from 0.4 eV too low to 1.4 eV too high. These figures are from before hydrogen was tethered to the anions in the melt. The channel's gap, which the barrier for electrons subtracts, is unchecked, as are the density, the permittivity and the bonds.", "properties": {}}, "known_limit": "Where our DFT code holds a lanthanide's 4f shell in the core, it uses pslibrary's PAW files with an added f projector. That projector was set by agreement with VASP, so a repeat in VASP isn't wholly independent.", "caveats": ["The learned potential treated Ho as Y. DFT has Ho with its 4f shell in the core, so the edges leave out any 4f levels.", "By our own rule, a cell is partly crystallised if its cations' strongest Bragg peak is over half a perfect crystal's. Glassy ones have 0.15 to 0.4 of it, and some lie between.", "The hybrid's gaps of these glasses can miss those of real films by about 2 eV either way. Silica's is 9.9 eV against a measured 8.9 (Afanas'ev and Stesmans, 2000)."], "quench_ps": 13.8, "partly_crystallised": false, "density_g_cm3": 7.962, "optical_permittivity_zz": 3.593, "gap_ev": {"r2scan": 3.784, "hse06": 4.793, "dielectric_dependent_pbe0": 5.787, "dielectric_dependent_pbe0_with_vibrations": 5.645}, "cations": {"Ge": {"anions_around": 4.25, "median_bond_angstrom": 1.78}, "Ho": {"anions_around": 6.167, "median_bond_angstrom": 2.274}}, "largest_force_left_ev_angstrom": 0.041, "structure_from_learned_potential": {"lattice_angstrom": [[11.588, 0.0, 0.0], [0.0, 11.588, 0.0], [0.0, 0.0, 11.588]], "sites_fractional": [["O", 0.1753, 0.6742, 0.5514], ["O", 0.1525, 0.646, 0.7994], ["Ho", 0.4465, 0.5321, 0.8525], ["O", 0.9227, 0.7408, 0.6408], ["Ho", 0.715, 0.051, 0.7882], ["Ho", 0.3614, 0.0426, 0.7693], ["O", 0.6753, 0.5034, 0.0648], ["Ho", 0.9146, 0.3293, 0.7903], ["O", 0.1887, 0.1492, 0.7606], ["O", 0.0262, 0.4147, 0.9633], ["Ho", 0.063, 0.3168, 0.1456], ["O", 0.2162, 0.9121, 0.113], ["Ho", 0.8585, 0.5011, 0.0012], ["O", 0.8842, 0.5278, 0.7895], ["O", 0.273, 0.4079, 0.8481], ["Ho", 0.492, 0.0001, 0.4854], ["Ho", 0.7902, 0.6892, 0.7729], ["Ho", 0.5442, 0.8058, 0.7527], ["O", 0.6259, 0.8724, 0.4289], ["Ho", 0.5302, 0.0089, 0.0247], ["O", 0.08, 0.6892, 0.3167], ["Ho", 0.6331, 0.3202, 0.9903], ["Ho", 0.7456, 0.854, 0.2729], ["Ge", 0.5246, 0.2056, 0.2628], ["O", 0.4463, 0.1003, 0.1886], ["O", 0.3944, 0.8923, 0.3659], ["O", 0.6808, 0.1231, 0.9643], ["O", 0.391, 0.7066, 0.8013], ["O", 0.0745, 0.7043, 0.0326], ["O", 0.6166, 0.715, 0.2329], ["Ho", 0.9034, 0.6047, 0.3182], ["O", 0.9677, 0.9218, 0.0029], ["O", 0.8236, 0.7027, 0.9591], ["Ho", 0.3151, 0.7815, 0.9819], ["O", 0.0867, 0.1958, 0.504], ["O", 0.6435, 0.2439, 0.1746], ["O", 0.7892, 0.465, 0.3931], ["O", 0.5863, 0.3445, 0.5563], ["O", 0.3556, 0.5698, 0.3288], ["O", 0.6962, 0.9233, 0.1002], ["Ho", 0.0624, 0.8401, 0.2095], ["Ho", 0.3914, 0.4769, 0.1552], ["Ho", 0.2366, 0.3213, 0.6832], ["Ge", 0.9387, 0.7719, 0.0234], ["O", 0.5852, 0.1522, 0.3912], ["O", 0.4091, 0.4501, 0.661], ["O", 0.7407, 0.8739, 0.7601], ["Ho", 0.6379, 0.7067, 0.0463], ["O", 0.3199, 0.146, 0.4207], ["Ho", 0.4379, 0.4335, 0.4508], ["Ho", 0.1753, 0.5545, 0.4031], ["O", 0.9939, 0.5427, 0.4813], ["O", 0.8864, 0.7431, 0.1673], ["O", 0.8157, 0.3466, 0.6183], ["O", 0.3536, 0.0903, 0.9545], ["O", 0.4559, 0.3396, 0.2855], ["O", 0.9203, 0.9871, 0.5137], ["O", 0.2484, 0.9009, 0.8495], ["Ho", 0.8317, 0.0579, 0.0778], ["Ho", 0.2495, 0.7792, 0.6935], ["O", 0.8538, 0.7664, 0.4074], ["O", 0.1028, 0.3715, 0.3431], ["O", 0.6087, 0.654, 0.8627], ["Ge", 0.1989, 0.2469, 0.4026], ["O", 0.9167, 0.4594, 0.1818], ["O", 0.115, 0.9392, 0.3532], ["Ho", 0.0422, 0.0705, 0.6474], ["O", 0.4856, 0.8247, 0.0224], ["Ho", 0.0328, 0.5853, 0.6713], ["Ho", 0.2828, 0.0159, 0.2785], ["O", 0.9074, 0.2016, 0.1768], ["Ho", 0.4957, 0.726, 0.3681], ["O", 0.808, 0.3351, 0.9414], ["O", 0.8994, 0.9677, 0.2346], ["O", 0.4229, 0.2117, 0.6955], ["O", 0.1492, 0.169, 0.2731], ["Ho", 0.1633, 0.5343, 0.9506], ["O", 0.6592, 0.0473, 0.6045], ["O", 0.0599, 0.3881, 0.6691], ["Ho", 0.2939, 0.2695, 0.9762], ["O", 0.5349, 0.9814, 0.8327], ["Ho", 0.7032, 0.516, 0.5503], ["O", 0.2611, 0.3679, 0.4907], ["O", 0.414, 0.9021, 0.6376], ["O", 0.1304, 0.9116, 0.6273], ["O", 0.853, 0.2285, 0.4016], ["O", 0.4524, 0.3706, 0.0125], ["Ho", 0.9796, 0.0902, 0.3483], ["Ho", 0.0398, 0.8152, 0.4921], ["Ho", 0.7919, 0.3352, 0.2513], ["Ho", 0.9648, 0.36, 0.4959], ["O", 0.3477, 0.5986, 0.0141], ["Ge", 0.507, 0.3355, 0.6875], ["O", 0.1297, 0.1864, 0.0241], ["O", 0.5552, 0.572, 0.4596], ["O", 0.23, 0.4057, 0.1069], ["O", 0.5847, 0.3797, 0.8064], ["Ho", 0.7194, 0.204, 0.5257], ["Ho", 0.7712, 0.8617, 0.56], ["O", 0.6738, 0.6945, 0.6254], ["Ho", 0.1538, 0.0181, 0.9653], ["O", 0.8913, 0.1351, 0.7538]]}, "structure_after_r2scan": {"lattice_angstrom": [[11.2, 0.147, 0.195], [0.147, 11.275, 0.176], [0.195, 0.176, 11.932]], "sites_fractional": [["O", 0.1796, 0.6726, 0.5544], ["O", 0.1198, 0.6619, 0.7913], ["Ho", 0.461, 0.5435, 0.8636], ["O", 0.9111, 0.7361, 0.6321], ["Ho", 0.6989, 0.0546, 0.7864], ["Ho", 0.3532, 0.048, 0.7728], ["O", 0.6887, 0.4542, 0.0904], ["Ho", 0.8706, 0.3275, 0.7629], ["O", 0.171, 0.1464, 0.7488], ["O", 0.0491, 0.4445, 0.001], ["Ho", 0.0726, 0.3282, 0.1555], ["O", 0.2148, 0.9291, 0.1184], ["Ho", 0.865, 0.4907, 0.003], ["O", 0.8796, 0.5202, 0.7965], ["O", 0.2689, 0.4248, 0.8308], ["Ho", 0.4839, 0.9901, 0.4861], ["Ho", 0.7875, 0.6903, 0.7812], ["Ho", 0.5371, 0.8096, 0.7506], ["O", 0.6137, 0.8509, 0.4361], ["Ho", 0.5214, 0.0117, 0.0245], ["O", 0.0896, 0.6954, 0.3161], ["Ho", 0.6486, 0.2964, 0.9869], ["Ho", 0.7369, 0.8645, 0.2829], ["Ge", 0.55, 0.1788, 0.2568], ["O", 0.4485, 0.096, 0.1861], ["O", 0.3843, 0.8862, 0.3687], ["O", 0.6847, 0.1034, 0.9613], ["O", 0.378, 0.712, 0.8135], ["O", 0.0954, 0.7282, 0.0322], ["O", 0.6264, 0.7095, 0.2372], ["Ho", 0.9026, 0.6111, 0.3169], ["O", 0.9636, 0.9375, 0.0072], ["O", 0.8389, 0.7022, 0.9604], ["Ho", 0.3068, 0.7898, 0.9887], ["O", 0.0823, 0.2003, 0.498], ["O", 0.6723, 0.1996, 0.1602], ["O", 0.777, 0.484, 0.3934], ["O", 0.5709, 0.3048, 0.5477], ["O", 0.3655, 0.5517, 0.3103], ["O", 0.6912, 0.919, 0.1065], ["Ho", 0.0576, 0.8501, 0.2122], ["Ho", 0.4159, 0.4693, 0.1457], ["Ho", 0.22, 0.3203, 0.686], ["Ge", 0.9461, 0.7812, 0.0257], ["O", 0.6064, 0.112, 0.3785], ["O", 0.5353, 0.4663, 0.7089], ["O", 0.7384, 0.8738, 0.7584], ["Ho", 0.6464, 0.7386, 0.0588], ["O", 0.3353, 0.1623, 0.4102], ["Ho", 0.446, 0.3992, 0.4308], ["Ho", 0.1874, 0.5582, 0.4053], ["O", 0.9953, 0.5541, 0.4764], ["O", 0.8887, 0.7505, 0.1661], ["O", 0.7934, 0.3624, 0.6019], ["O", 0.3469, 0.0991, 0.9525], ["O", 0.5142, 0.3324, 0.2716], ["O", 0.8896, 0.0118, 0.5062], ["O", 0.2365, 0.9097, 0.8529], ["Ho", 0.8263, 0.0765, 0.0896], ["Ho", 0.2351, 0.7869, 0.698], ["O", 0.8574, 0.7796, 0.4038], ["O", 0.1155, 0.3842, 0.3464], ["O", 0.6115, 0.6641, 0.8839], ["Ge", 0.1995, 0.253, 0.4022], ["O", 0.9161, 0.4678, 0.1902], ["O", 0.1076, 0.9439, 0.3536], ["Ho", 0.031, 0.0744, 0.6337], ["O", 0.476, 0.8289, 0.0439], ["Ho", 0.0248, 0.5813, 0.6634], ["Ho", 0.2808, 0.0185, 0.2759], ["O", 0.9128, 0.2152, 0.1841], ["Ho", 0.4869, 0.7146, 0.3627], ["O", 0.8305, 0.3181, 0.9412], ["O", 0.8917, 0.9769, 0.2367], ["O", 0.4048, 0.2346, 0.7166], ["O", 0.1498, 0.1739, 0.279], ["Ho", 0.1696, 0.5601, 0.934], ["O", 0.6343, 0.0263, 0.6059], ["O", 0.0356, 0.3799, 0.6612], ["Ho", 0.2948, 0.2847, 0.9673], ["O", 0.5226, 0.9756, 0.8398], ["Ho", 0.6763, 0.5216, 0.5576], ["O", 0.2669, 0.3738, 0.5039], ["O", 0.3997, 0.9071, 0.645], ["O", 0.1123, 0.9085, 0.6173], ["O", 0.8442, 0.2447, 0.3973], ["O", 0.4715, 0.3805, 0.979], ["Ho", 0.9705, 0.102, 0.3428], ["Ho", 0.0398, 0.8075, 0.4842], ["Ho", 0.7731, 0.3555, 0.2474], ["Ho", 0.9508, 0.3715, 0.4864], ["O", 0.3427, 0.5991, 0.0193], ["Ge", 0.537, 0.3128, 0.6944], ["O", 0.1249, 0.2057, 0.0184], ["O", 0.519, 0.562, 0.4735], ["O", 0.2681, 0.3705, 0.1247], ["O", 0.6466, 0.2576, 0.7839], ["Ho", 0.7372, 0.1763, 0.5339], ["Ho", 0.762, 0.8592, 0.5617], ["O", 0.6614, 0.6939, 0.6396], ["Ho", 0.1474, 0.0324, 0.9717], ["O", 0.8602, 0.14, 0.7052]]}, "run_times": ["r²SCAN and HSE06 on the channel in our DFT code, 2 runs (3 to 12 atoms): 24 to 45 s each on 16 vCPUs (AMD EPYC, Intel Xeon).", "melt, quench and vibrations of the glass with PET-MAD, 6 runs (102 atoms): 1,863 to 2,447 s each on 4 vCPUs (AMD EPYC).", "r²SCAN relaxation of the glass in our DFT code, 6 runs (102 atoms): 233 to 535 s each on 16 vCPUs (AMD EPYC, Intel Xeon).", "levels of the glass in our DFT code, once with HSE06 and twice with dielectric-dependent PBE0, 6 runs (102 atoms): 219 to 376 s each on 16 vCPUs (AMD EPYC).", "melt and quench of the film with PET-MAD, 16 runs (132 atoms): 800 to 4,768 s each on 4 vCPUs (AMD EPYC, Intel Xeon).", "relaxation of the sheet on the film with PET-MAD and D3, 16 runs (168 atoms): 391 to 791 s each on 4 vCPUs (AMD EPYC).", "r²SCAN+rVV10 relaxation of the stack in our DFT code, 16 runs (168 atoms): 92 to 549 s each on 16 vCPUs (AMD EPYC, Intel Xeon)."]}